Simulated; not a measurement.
{"reaction": "[In(C₂H₃N₃)₂(H₂O)₄]³⁺ ⇌ [In(C₂H₃N₃)₂(OH)(H₂O)₃]²⁺ + H⁺", "what": "Loss of a proton from In(III) with 2 × 1,2,4-triazole, at a net charge of +3", "ligand": {"name": "1,2,4-triazole", "as_a_neutral_molecule": "C₂H₃N₃", "SMILES_without_its_movable_protons,_and_with_its_donors_numbered": "c1[n:3]c[n-:1][n:2]1"}, "about": "An equilibrium in water at 25 °C and infinite dilution, of the sort that decides what wet etches, cleans and polishes dissolve and keep in solution. A complex here has one central atom, and is given in its lowest form found, with whatever number of bound waters that has. Ions and ligands are crossed to fill series, so many of these species would really precipitate, polymerise or react further, or form too slowly to be seen, and none of that is considered.", "series": ["Loss of a proton from M(III) with 2 × 1,2,4-triazole, at a net charge of +3", "Loss of a proton from In(III) with 2 × L, at a net charge of +3", "Loss of a proton from In(III) with n × 1,2,4-triazole, at a net charge of +3", "Loss of a proton from In(III) with 2 × 1,2,4-triazole, at a net charge of q"], "method": {"solvent": "There are two models of the water, both inside a continuum. The fuller one gives each solute 12 explicit outer waters, beyond any that are bound to its centre. The other has no outer waters. The continuum has no hydrogen bonds, and hydrates small or highly charged ions too weakly, so without outer waters a reaction that neutralises charge is often too favourable by many powers of ten.", "structures": "The learned potential OrbMol-v2, with a cheap continuum and corrections from DFT, searched the number of bound waters, the donors, the protons' places, the shape and the conformation. The lowest forms were then relaxed in B3LYP-D4 by PySCF, in C-PCM water with SMD's radii, with def2-SVP on H to F, def2-TZVP on heavier atoms (less the main groups' f functions), and diffuse functions on N, chalcogens and halogens. They were ranked by their free energy in ωB97M-V, the main method, less 8 kJ/mol for each bound water, which is our estimate of its gain from outer waters. The lowest was given outer waters, as were any close second and any likely form with one or two more bound waters, which may last only among outer ones. The lowest of those was then taken, by that method and the potential's vibrations, or by DFT's own where those were in doubt. It's used in every method. The model with no outer waters uses the form from which that cluster was begun, which needn't be its own lowest. Except under its clusters, a species is described below as it is with no outer waters.", "outer_waters": "The learned potential searched about 250 arrangements of the outer waters on that form, and B3LYP-D4 relaxed the whole of the likeliest cluster in which the solute keeps its protons and ligands. Its vibrations are from one-sided differences of DFT's forces, less the potential's estimate of their anharmonic error. A solute X has the chemical potential of X(H₂O)₁₂, less that of (H₂O)₁₂ at a twelfth of the liquid's concentration. One minimum so stands for the liquid's many arrangements. Bound waters may come off as it relaxes, which leaves more than 12 outer ones, and those further ones are subtracted at water's own chemical potential. The solute's conformation isn't searched again among the waters, so it may keep an inner hydrogen bond that they would really open. A free ligand, or an ion with only water's ligands, usually has the mean of two or three independent searches. Any CCSD(T) value with outer waters is ωB97M-V's, plus what CCSD(T) changes in the reaction without them, in which each proton is for this counted as H₃O⁺ less H₂O. There is none if a species has another form among the waters.", "free_energies": "All methods share the terms for nuclear motion: a rigid rotor with B3LYP-D4's unscaled harmonic vibrations, from differences of its forces, with Grimme's free-rotor entropy for modes under about 100 cm⁻¹. Small imaginary wavenumbers, which waters' nearly free turns often give, count as real. The terms include the spin's multiplicity and the symmetry number, which for a complex and its clusters is that of its donors on the nearest ideal polyhedron, halved if it's chiral and its ligand isn't. A linear complex has the whole molecule's, if that is larger. Other forms, conformers and orbital degeneracy aren't counted. Solutes are at 1 mol/L, and water is the pure liquid.", "energies": "Final energies are single points by PySCF, in the def2-TZVPD basis with density fitting, in SMD's continuum of water at 25 °C, with SMD18's radii for Br and I and at least 2 Å for each metal. Elements past Kr have def2's scalar-relativistic core potentials, and there is no other relativity, no spin–orbit coupling and no counterpoise correction. The second continuum is C-PCM, with 1.2 times the van der Waals radii (1.32 Å for H, and at least 2.4 Å for metals) and no surface tensions. The values in a vacuum are on the same structures. There most ions with two or more negative charges don't bind their last electrons, which only the basis holds in.", "water": "With outer waters, a water molecule's chemical potential is the step from (H₂O)₁₂ to (H₂O)₁₃, by the means of about 16 searches of each. Without them, it's that of one molecule in the continuum, at 55.34 mol/L.", "protons": "With outer waters, the proton's chemical potential is calculated, as the step from (H₂O)₁₂ to H⁺(H₂O)₁₂. Without them it isn't calculated: its hydration free energy is −1112.5 kJ/mol, which Tissandier and colleagues derived from measurements (as given by Kelly, Cramer and Truhlar, J. Phys. Chem. B 111, 408).", "properties": "Charges, spins and Wiberg's bond orders are of ωB97M-V's orbitals in SMD, in intrinsic atomic orbitals that are built on the free atoms' Hartree–Fock orbitals. The frontier levels are that calculation's too, where the lowest empty one is often a diffuse state, and the dipole is about the centre of mass.", "tests": "Of 464 species that were searched again with twice the starts, 13 came out over 14 kJ/mol lower with outer waters, which is 2.5 powers of ten in a constant, and 13 as much higher. The largest fall was 25 kJ/mol. Of 925 searches of outer waters on ions that had several, 1 ended over 25 kJ/mol above their middle one, or the lower of two. Such a stray is left out, but wouldn't be noticed in a complex with a ligand, which nearly always has only one. In 189 reactions with no outer waters, ωB97M-V/def2-QZVPPD was 2.9 kJ/mol from the main method on average (4.2% of their free energies' mean size). In 189 reactions with no outer waters, ωB97M-V by Psi4 was 0.9 kJ/mol from the main method on average (1.3% of their free energies' mean size).", "runs": "The runs below include those on rival forms, whose warnings needn't apply to the forms that are used."}, "results": [{"model": "with 12 outer waters", "equation": "[In(C₂H₃N₃)₂(H₂O)₄]³⁺ ⇌ [In(C₂H₃N₃)₂(OH)(H₂O)₃]²⁺ + H⁺", "known_error": "Against 183 pKa values of complexes and oxoacids that were measured, or follow from measured constants, ωB97M-V's values with 12 outer waters were 1.6 powers of ten off on average (26% of their mean size), with a mean error of −0.3. The other methods' average misses were: PBE0-D3(BJ) 2.2, r²SCAN-D4 2.6, CCSD(T) 2.1 (on 81). Between like-charged cases that differ only in the ion or the ligand, the 1548 changes were off by 55% of their measured mean size, and 90% of the 1221 of a power of ten or more had the right sign. Within one oxidation state, the 563 changes were off by 80% of their measured mean size, and 85% of the 362 of a power of ten or more had the right sign. The check of ωB97M-V, whose marks were 2 powers of ten, 50% and 85%, was missed. For the 15 with this case's charges, the mean error was −0.6, with a standard deviation of 1.4. For the 5 with this ion, the mean error was +0.8, with a standard deviation of 1.8. Too few have this ligand to give an error for those.", "scatter": "Independent searches of one solute's outer waters scatter by about 6 kJ/mol, which here is a standard deviation of about 1.4 in the value.", "pKa": {"ωB97M-V": 3.8, "PBE0-D3(BJ)": 3.4, "r²SCAN-D4": 2.4}, "agreement": "The 3 methods agree in sign, and span 1.4, or 37% of ωB97M-V's value. They share the structures and the model of the water, whose errors aren't in that spread."}, {"model": "with no outer waters", "equation": "[In(C₂H₃N₃)₂(H₂O)₄]³⁺ ⇌ [In(C₂H₃N₃)₂(OH)(H₂O)₃]²⁺ + H⁺", "known_error": "Against 184 pKa values of complexes and oxoacids that were measured, or follow from measured constants, ωB97M-V's values with no outer waters were 3.7 powers of ten off on average (61% of their mean size), with a mean error of −1.6. The other methods' average misses were: PBE0-D3(BJ) 3.7, r²SCAN-D4 3.6, LC-ωPBE-D3(BJ) 3.8, CCSD(T) 4.3 (on 98). Between like-charged cases that differ only in the ion or the ligand, the 1583 changes were off by 91% of their measured mean size, and 87% of the 1256 of a power of ten or more had the right sign. Within one oxidation state, the 564 changes were off by 118% of their measured mean size, and 85% of the 363 of a power of ten or more had the right sign. The check of ωB97M-V, whose marks were 2 powers of ten, 50% and 85%, was missed. For the 15 with this case's charges, the mean error was −6.8, with a standard deviation of 3.8. For the 5 with this ion, the mean error was −3.0, with a standard deviation of 2.6. Too few have this ligand to give an error for those.", "pKa": {"ωB97M-V": -1.0, "PBE0-D3(BJ)": 1.6, "r²SCAN-D4": 0.1, "LC-ωPBE-D3(BJ)": 2.0}, "agreement": "The 4 methods differ in sign, and span 3.0, or 300% of ωB97M-V's value. They share the structures and the model of the water, whose errors aren't in that spread.", "in_another_continuum": {"ωB97M-V in C-PCM": -5.8}}], "free_energy's_parts_kJ_per_mol": {"ωB97M-V energy in a vacuum": 355.6, "ωB97M-V SMD solvation": 808.1, "the protons' cited hydration": -1112.5, "B3LYP-D4 nuclear motion, with spin and symmetry": -56.9, "total with no outer waters": -5.8, "ωB97M-V change to the model with outer waters": 27.5, "total with 12 outer waters": 21.7}, "species": [{"species": "[In(C₂H₃N₃)₂(H₂O)₄]³⁺", "spin": "singlet", "coordination_number": 6, "shape": "octahedral", "opposite_each_other": ["H₂O and H₂O", "H₂O and H₂O", "ring N (like atom 1) of C₂H₃N₃ and ring N (like atom 1) of C₂H₃N₃"], "bonds_to_the_centre": [{"donor": "ring N (like atom 1) of C₂H₃N₃", "B3LYP-D4_lengths_Å": [2.198, 2.199], "ωB97M-V_bond_orders": [0.41, 0.41]}, {"donor": "H₂O", "B3LYP-D4_lengths_Å": [2.223, 2.227, 2.237, 2.24], "ωB97M-V_bond_orders": [0.3, 0.3, 0.3, 0.3]}], "ωB97M-V_charges_e": {"In": 1.63, "C₂H₃N₃, on average": 0.35, "H₂O, on average": 0.17}, "the_ligands'_movable_protons_are_on": {"ring N (like atom 3)": 2}, "most_positive_proton": {"on": "O", "ωB97M-V_charge_e": 0.447, "B3LYP-D4_bond_length_Å": 0.973}, "ωB97M-V_levels_eV": {"highest filled": -11.041, "lowest empty": 0.119}, "ωB97M-V_dipole_D": 3.57, "ωB97M-V_SMD_solvation_energy_kJ_per_mol": -1590.6, "B3LYP-D4_zero_point_energy_kJ_per_mol": 588.1, "symmetry_number": 8, "searched": {"relaxations by the learned potential": 792, "constitutions ranked by DFT": 78, "forms that DFT began to relax": 11}, "other_forms": [{"form": "[In(C₂H₃N₃)₂(H₂O)₅]³⁺", "spin": "singlet", "shape": "pentagonal bipyramidal", "donors": {"ring N (like atom 3) of C₂H₃N₃": 2, "H₂O": 5}, "the_ligands'_movable_protons_are_on": {"ring N (like atom 1)": 2}, "free_energy_above_it_with_no_outer_waters_kJ_per_mol": {"ωB97M-V": -0.8, "PBE0-D3(BJ)": 7.0, "r²SCAN-D4": 0.5, "LC-ωPBE-D3(BJ)": 5.9}}], "B3LYP-D4_harmonic_wavenumbers_cm⁻¹": "34 36 38 50 74 84 100 106 123 128 132 141 147 158 165 196 206 210 269 306 332 335 354 359 362 497 501 588 601 634 636 665 680 696 697 707 709 786 799 892 893 915 917 979 979 994 996 1078 1078 1122 1125 1165 1166 1230 1231 1351 1352 1444 1446 1543 1545 1564 1567 1580 1581 1583 1588 3288 3289 3294 3296 3457 3459 3565 3567 3719 3723 3766 3768 3792 3796", "B3LYP-D4_atoms_Å": "In 0.000 0.000 0.000; C 2.577 -0.871 3.239; N 3.460 -0.048 2.606; C 2.851 0.389 1.488; N 1.646 -0.148 1.448; N 1.467 -0.944 2.549; H 2.783 -1.382 4.178; H 3.283 1.065 0.753; C -3.677 1.093 -1.785; N -3.427 0.069 -2.649; C -2.255 -0.477 -2.276; N -1.815 0.191 -1.226; N -2.706 1.182 -0.912; H -4.558 1.730 -1.832; H -1.764 -1.319 -2.760; O -0.940 -1.506 1.360; O -0.867 1.789 1.031; O 0.712 -1.660 -1.302; O 1.241 1.325 -1.282; H 4.403 0.194 2.917; H -4.013 -0.229 -3.431; H -0.321 -1.595 2.124; H -1.804 -1.247 1.726; H -1.746 1.939 0.607; H -1.032 1.671 1.983; H 1.680 -1.731 -1.382; H 0.400 -2.543 -1.036; H 0.994 1.321 -2.224; H 1.248 2.259 -1.010", "forms_compared_with_outer_waters": {"about": "Each is from its own search, and as DFT left it. Their free energies are by ωB97M-V and the learned potential's vibrations, and are unsure by about 10 kJ/mol. ", "forms": [{"form": "[In(C₂H₃N₃)₂(H₂O)₄]³⁺", "spin": "singlet", "shape": "octahedral", "donors": {"ring N (like atom 1) of C₂H₃N₃": 2, "H₂O": 4}, "the_ligands'_movable_protons_are_on": {"ring N (like atom 3)": 2}, "free_energy_kJ_per_mol": 0}, {"form": "[In(C₂H₃N₃)₂(H₂O)₅]³⁺", "spin": "singlet", "shape": "pentagonal bipyramidal", "donors": {"ring N (like atom 3) of C₂H₃N₃": 2, "H₂O": 5}, "the_ligands'_movable_protons_are_on": {"ring N (like atom 1)": 2}, "free_energy_kJ_per_mol": 5}]}, "its_clusters_with_outer_waters": [{"hydrogen_bonds_given_to_the_outer_waters": 9, "hydrogen_bonds_taken_from_them": 4, "ωB97M-V_charge_on_them_e": 0.64, "B3LYP-D4_bonds_to_the_centre_Å": {"ring N (like atom 1) of C₂H₃N₃": [2.215, 2.227], "H₂O": [2.189, 2.211, 2.213, 2.253]}, "ωB97M-V_chemical_potential_less_that_with_no_outer_waters_kJ_per_mol": -51.7}], "the_first_cluster's_B3LYP-D4_atoms_Å": "In 0.000 0.000 0.000; C 3.461 -0.126 2.494; N 4.036 0.643 1.531; C 3.098 0.816 0.580; N 2.004 0.179 0.953; N 2.225 -0.419 2.163; H 3.967 -0.443 3.404; H 3.226 1.384 -0.338; C -4.195 -0.569 -0.741; N -3.827 -0.249 -2.009; C -2.499 -0.044 -1.972; N -2.077 -0.233 -0.734; N -3.148 -0.564 0.049; H -5.216 -0.794 -0.437; H -1.878 0.228 -2.822; O -0.295 -1.413 1.730; O -0.536 1.784 1.192; O 0.592 -1.719 -1.261; O 0.523 1.353 -1.640; H 5.015 1.020 1.523; H -4.451 -0.178 -2.851; H 0.477 -1.272 2.325; H -1.142 -1.296 2.250; H -1.498 2.066 1.219; H -0.266 1.700 2.158; H 1.586 -1.757 -1.408; H 0.322 -2.575 -0.821; H 1.193 1.029 -2.313; H 0.831 2.228 -1.281; O 0.007 1.575 3.764; H -0.933 1.450 4.041; H 0.442 0.723 3.926; O -3.059 2.520 1.555; H -3.082 2.205 2.490; H -3.148 3.484 1.608; O 2.147 0.343 -3.459; H 1.467 -0.229 -3.888; H 2.515 0.937 -4.156; O 6.621 1.594 1.569; H 6.695 2.559 1.502; H 7.177 1.254 0.849; O 3.171 1.999 -5.394; H 4.142 2.017 -5.419; H 2.915 2.928 -5.276; O -2.717 -1.068 2.712; H -3.013 -0.907 1.771; H -3.178 -1.866 3.012; O 3.179 -1.549 -1.793; H 3.009 -0.843 -2.462; H 3.542 -2.295 -2.295; O -0.173 -3.783 0.230; H -0.331 -3.126 0.941; H -1.046 -4.153 0.023; O -2.719 1.301 4.015; H -2.824 0.384 3.657; H -3.278 1.354 4.805; O 0.050 -1.352 -4.016; H 0.238 -2.173 -4.495; H 0.105 -1.594 -3.066; O -5.517 -0.084 -4.170; H -5.273 -0.667 -4.906; H -5.565 0.803 -4.563; O 1.027 3.603 -0.261; H 1.926 3.664 0.097; H 0.511 3.130 0.428"}, {"species": "[In(C₂H₃N₃)₂(OH)(H₂O)₃]²⁺", "spin": "singlet", "coordination_number": 6, "shape": "octahedral", "opposite_each_other": ["H₂O and H₂O", "H₂O and OH", "ring N (like atom 1) of C₂H₃N₃ and ring N (like atom 1) of C₂H₃N₃"], "bonds_to_the_centre": [{"donor": "ring N (like atom 1) of C₂H₃N₃", "B3LYP-D4_lengths_Å": [2.239, 2.24], "ωB97M-V_bond_orders": [0.37, 0.37]}, {"donor": "OH", "B3LYP-D4_lengths_Å": [2.06], "ωB97M-V_bond_orders": [0.59]}, {"donor": "H₂O", "B3LYP-D4_lengths_Å": [2.269, 2.286, 2.291], "ωB97M-V_bond_orders": [0.27, 0.27, 0.27]}], "ωB97M-V_charges_e": {"In": 1.56, "C₂H₃N₃, on average": 0.33, "H₂O, on average": 0.14, "OH": -0.62}, "the_ligands'_movable_protons_are_on": {"ring N (like atom 3)": 2}, "most_positive_proton": {"on": "O", "ωB97M-V_charge_e": 0.44, "B3LYP-D4_bond_length_Å": 0.973}, "ωB97M-V_levels_eV": {"highest filled": -10.794, "lowest empty": 0.271}, "ωB97M-V_dipole_D": 7.31, "ωB97M-V_SMD_solvation_energy_kJ_per_mol": -782.6, "B3LYP-D4_zero_point_energy_kJ_per_mol": 553.1, "symmetry_number": 2, "searched": {"relaxations by the learned potential": 264, "constitutions ranked by DFT": 32, "forms that DFT began to relax": 9}, "other_forms": [{"form": "[In(C₂H₃N₃)₂(OH)(H₂O)₄]²⁺", "spin": "singlet", "shape": "pentagonal bipyramidal", "donors": {"ring N (like atom 3) of C₂H₃N₃": 2, "H₂O": 4, "OH": 1}, "the_ligands'_movable_protons_are_on": {"ring N (like atom 1)": 2}, "free_energy_above_it_with_no_outer_waters_kJ_per_mol": {"ωB97M-V": 3.6, "PBE0-D3(BJ)": 10.8, "r²SCAN-D4": 4.6, "LC-ωPBE-D3(BJ)": 10.2}}, {"form": "[In(C₂H₂N₃)(C₂H₃N₃)(H₂O)₄]²⁺", "spin": "singlet", "shape": "octahedral", "donors": {"ring N (like atom 1) of C₂H₂N₃": 1, "ring N (like atom 1) of C₂H₃N₃": 1, "H₂O": 4}, "the_ligands'_movable_protons_are_on": {"ring N (like atom 3)": 1}, "free_energy_above_it_with_no_outer_waters_kJ_per_mol": {"ωB97M-V": 6.5, "PBE0-D3(BJ)": 5.2, "r²SCAN-D4": 6.6, "LC-ωPBE-D3(BJ)": 9.4}}], "B3LYP-D4_harmonic_wavenumbers_cm⁻¹": "30 37 42 51 66 83 102 107 113 127 132 144 151 160 163 193 198 207 247 274 315 323 348 360 434 514 557 582 599 631 632 692 697 699 700 786 797 814 887 890 913 913 980 981 993 994 1076 1078 1122 1123 1160 1162 1230 1231 1350 1351 1442 1443 1544 1545 1571 1572 1573 1580 1582 3288 3288 3294 3295 3427 3451 3568 3571 3731 3774 3778 3805 3806", "B3LYP-D4_atoms_Å": "In 0.000 0.000 0.000; C 3.918 -1.651 0.570; N 3.924 -1.755 -0.788; C 2.740 -1.274 -1.217; N 2.046 -0.895 -0.162; N 2.783 -1.130 0.968; H 4.741 -1.960 1.210; H 2.421 -1.214 -2.256; C -3.939 0.362 1.626; N -3.773 1.699 1.424; C -2.541 1.861 0.902; N -1.984 0.671 0.794; N -2.860 -0.278 1.248; H -4.840 -0.086 2.040; H -2.093 2.812 0.622; O 0.752 2.139 0.086; O -0.922 -2.046 0.433; O 0.659 0.039 2.194; O -0.291 0.028 -2.039; H 4.676 -2.125 -1.371; H -4.450 2.438 1.625; H 1.359 2.335 0.820; H 1.214 2.420 -0.723; H -0.420 -2.581 1.072; H -1.784 -1.836 0.864; H 0.072 -0.458 2.788; H 1.529 -0.430 2.204; H -1.181 0.353 -2.241", "forms_compared_with_outer_waters": {"about": "Each is from its own search, and as DFT left it. Their free energies are by ωB97M-V and the learned potential's vibrations, and are unsure by about 10 kJ/mol. ", "forms": [{"form": "[In(C₂H₃N₃)₂(OH)(H₂O)₃]²⁺", "spin": "singlet", "shape": "octahedral", "donors": {"ring N (like atom 1) of C₂H₃N₃": 2, "H₂O": 3, "OH": 1}, "the_ligands'_movable_protons_are_on": {"ring N (like atom 3)": 2}, "free_energy_kJ_per_mol": 0}, {"form": "[In(C₂H₃N₃)₂(OH)(H₂O)₄]²⁺", "spin": "singlet", "shape": "pentagonal bipyramidal", "donors": {"ring N (like atom 3) of C₂H₃N₃": 2, "H₂O": 4, "OH": 1}, "the_ligands'_movable_protons_are_on": {"ring N (like atom 1)": 2}, "free_energy_kJ_per_mol": 8}]}, "its_clusters_with_outer_waters": [{"hydrogen_bonds_given_to_the_outer_waters": 8, "hydrogen_bonds_taken_from_them": 5, "ωB97M-V_charge_on_them_e": 0.31, "B3LYP-D4_bonds_to_the_centre_Å": {"ring N (like atom 1) of C₂H₃N₃": [2.235, 2.238], "OH": [2.102], "H₂O": [2.239, 2.255, 2.275]}, "ωB97M-V_chemical_potential_less_that_with_no_outer_waters_kJ_per_mol": -31.2}], "the_first_cluster's_B3LYP-D4_atoms_Å": "In 0.000 0.000 0.000; C 3.721 -2.196 -0.171; N 3.866 -1.491 -1.324; C 2.775 -0.708 -1.419; N 2.003 -0.927 -0.370; N 2.598 -1.868 0.422; H 4.442 -2.926 0.193; H 2.569 -0.011 -2.228; C -3.377 1.224 2.344; N -3.934 1.518 1.139; C -3.002 1.223 0.213; N -1.928 0.770 0.829; N -2.157 0.767 2.178; H -3.882 1.353 3.299; H -3.123 1.329 -0.863; O 0.951 2.025 0.279; O -0.874 -2.058 -0.126; O 0.390 -0.206 2.232; O -0.288 0.422 -2.039; H 4.661 -1.546 -2.005; H -4.898 1.876 0.917; H 1.726 1.958 0.892; H 1.273 2.339 -0.606; H -1.166 -2.486 0.733; H -1.628 -2.096 -0.771; H -0.455 0.061 2.663; H 0.624 -1.131 2.543; H -1.215 0.650 -2.233; O -1.398 -3.192 2.204; H -0.453 -3.153 2.490; H -1.609 -4.135 2.131; O 2.759 -3.064 4.945; H 3.140 -2.242 5.293; H 3.526 -3.640 4.793; O -5.704 1.633 -2.409; H -4.821 1.220 -2.570; H -6.343 1.033 -2.822; O 1.422 2.435 -2.348; H 0.996 3.219 -2.725; H 0.734 1.708 -2.384; O -6.323 2.392 0.148; H -7.106 1.900 0.439; H -6.156 2.093 -0.782; O -3.186 0.579 -2.912; H -3.101 -0.380 -2.689; H -3.055 0.626 -3.871; O 5.982 -1.693 -3.081; H 5.715 -1.903 -3.991; H 6.509 -0.882 -3.162; O -2.605 -2.025 -2.212; H -3.177 -2.778 -2.422; H -1.819 -2.091 -2.818; O 1.218 -2.657 2.706; H 1.803 -2.802 3.487; H 1.804 -2.520 1.917; O 2.695 1.416 2.268; H 3.443 0.871 1.979; H 1.977 0.775 2.457; O -0.237 -1.834 -3.519; H -0.153 -0.990 -2.994; H 0.250 -2.503 -2.991; O 0.853 -3.688 -1.678; H 0.435 -4.554 -1.798; H 0.290 -3.226 -1.021"}], "run_times": ["a search by a learned potential (OrbMol-v2, with a cheap continuum), with single points by B3LYP-D4 in C-PCM water in PySCF (32 atoms): 692 s on 16 vCPUs (Intel Xeon).", "relaxation of the likeliest forms by B3LYP-D4 in C-PCM water, in PySCF, 5 runs (28 to 32 atoms): 168 to 1,047 s each on 16 vCPUs (AMD EPYC).", "a search by a learned potential (OrbMol-v2, with a cheap continuum), with single points and forces by B3LYP-D4 in C-PCM water in PySCF, 3 runs (31 to 32 atoms): 1,347 to 1,590 s each on 16 vCPUs (AMD EPYC).", "relaxation of the likeliest forms by B3LYP-D4 in C-PCM water, in PySCF (26 atoms): 120 s on 8 vCPUs (AMD EPYC).", "a search by a learned potential (OrbMol-v2, with a cheap continuum), with single points by B3LYP-D4 in C-PCM water in PySCF (3 atoms): 18 s on 8 vCPUs (AMD EPYC).", "relaxation of the likeliest forms by B3LYP-D4 in C-PCM water, in PySCF (3 atoms): 17 s on 4 vCPUs (AMD EPYC).", "vibrations by B3LYP-D4 in C-PCM water, in PySCF (3 atoms): 5 s on 4 vCPUs (AMD EPYC).", "def2-TZVPD single points in PySCF, in four functionals in SMD water, and in ωB97M-V also in C-PCM and a vacuum (3 atoms): 11 s on 4 vCPUs (AMD EPYC).", "def2-TZVPD single points in PySCF, in four functionals in SMD water, and in ωB97M-V also in C-PCM and a vacuum, 11 runs (25 to 32 atoms): 471 to 1,270 s each on 8 vCPUs (AMD EPYC, Intel Xeon).", "vibrations by B3LYP-D4 in C-PCM water, in PySCF, 4 runs (28 to 29 atoms): 1,392 to 1,708 s each on 16 vCPUs (AMD EPYC, Intel Xeon).", "vibrations by B3LYP-D4 in C-PCM water, in PySCF, 2 runs (31 to 32 atoms): 998 to 1,039 s each on 32 vCPUs (AMD EPYC, Intel Xeon).", "a search of outer waters by a learned potential (OrbMol-v2, with a cheap continuum), 4 runs (64 to 68 atoms): 1,101 to 2,098 s each on 32 vCPUs (AMD EPYC, Intel Xeon).", "relaxation with outer waters by B3LYP-D4 in C-PCM water, in PySCF, 4 runs (64 to 68 atoms): 785 to 1,757 s each on 32 vCPUs (AMD EPYC).", "def2-TZVPD single points in PySCF, in three functionals in SMD water, 4 runs (64 to 68 atoms): 1,290 to 1,579 s each on 32 vCPUs (AMD EPYC, Intel Xeon).", "vibrations with outer waters by B3LYP-D4 in C-PCM water, in PySCF, 8 runs (64 to 65 atoms): 2,984 to 4,099 s each on 32 vCPUs (AMD EPYC, Intel Xeon)."]}